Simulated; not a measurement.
{"formula": "MnRu3", "space_group": "Pmmn", "property": "Bader charges", "method": {"name": "r²SCAN, with Bader's analysis of the density", "program": "our DFT code", "known_error": "In our tests on over 100 crystals, our DFT code's and VASP's mean charges of an element differed by 0.01 e in the median, and by about 0.3 e at most, in perchlorates, where our DFT code's match a calculation with all the electrons."}, "notes": ["A Bader charge is not an oxidation state: in a salt it's usually smaller, and in an alloy it also counts how the atoms share the space.", "Our own script averages the atoms' charges, and gives any maximum of the density on a bond between two like atoms of a non-metal or metalloid to those atoms.", "Electrons between the atoms, as in an electride, count as an atom's unless the density has a maximum there.", "The remaining notes are on the crystal's structure and ground state.", "r²SCAN can give a metal moments that are too large, or that the real one lacks, and can choose the wrong order."], "caution": "The crystal's structure or ground state is in some doubt; see the notes after the results.", "values": {"mean_charges_e": {"Mn": 0.68, "Ru": -0.23}, "mean_basin_volumes_Å3": {"Mn": 9.9, "Ru": 14.6}}, "structure": {"origin_choice": 2, "cell": {"a": 4.287, "b": 5.358, "c": 4.67}, "sites": [["Mn", "2a", 0.25, 0.25, 0.1654], ["Ru", "2b", 0.25, 0.75, 0.1627], ["Ru", "4e", 0.25, 0.5009, 0.663]], "relaxed_in": "r²SCAN", "starting_structure": "a calculated one from the Alexandria database"}, "ground_state": {"method": "r²SCAN", "program": "our DFT code", "energy_above_hull_meV_per_atom": 49, "magnetic_order": "antiferromagnetic"}, "notes_on_the_results": {"notes": ["The remaining notes are on the crystal's structure and ground state.", "Another structure of this formula, one from the Materials Project in space group P6_3/mmc, lies 14 meV per atom below the crystal.", "The ground state leaves out spin–orbit coupling, which is strong on Ru, and can change or remove the moments, and with them the order and any gap."]}, "run_times": {"this_property": ["Our DFT code, r²SCAN single point with Bader charges (16 atoms, 432 k-points, spin-polarised): 45 s on 16 vCPUs (AMD EPYC)."]}}